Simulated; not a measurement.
{"formula": "LiZnNbO4", "space_group": "P4_322", "property": "the electronic and static permittivities, Born charges and optical vibrations at Γ", "method": {"name": "the dielectric response, starting from the crystal as relaxed in PBE+D3", "program": "our DFT code", "run_in": "PBE+D3", "as_run": ["Our DFT code calculated the response to a field and the vibrations at Γ by perturbation theory in PBE+D3, for the relaxed crystal."], "by_quantity": ["birefringence: PBE+D3, of the electrons alone, at long wavelengths; in size", "refractive index: PBE+D3, of the electrons alone, at long wavelengths"], "in_general": "Perturbation theory gives the electronic permittivity and, except in most magnets, the Born charges. Where it can't take the ground state's functional, another stands in. Harmonic vibrations give the ions' part. Against measurements, r²SCAN's electronic permittivity was typically 5% off (HSE06's 2%), at worst 31% high or 66% low, and the top frequency 3%. Across 120 crystals, r²SCAN's static permittivity was typically 4% off below 20, and 21% above. Our DFT code gives the electrons' response and force constants. A repeat uses VASP. Our own scripts take slopes where runs give only forces or Berry phases, impose symmetry and sum rules, find the modes, and apply Gonze and Lee's formulas."}, "notes": ["Our DFT code calculated the response to a field and the vibrations at Γ by perturbation theory in PBE+D3, for the relaxed crystal."], "values": {"electronic_permittivity": 4.55, "static_permittivity": 17.3, "refractive_index": 2.133, "birefringence": 0.053, "lowest_optical_vibration_at_Γ_in_cm⁻¹": 85, "highest_vibration_at_Γ_without_the_longitudinal_shift_in_cm⁻¹": 790, "highest_vibration_at_Γ_with_the_longitudinal_shift_in_cm⁻¹": 813}, "structure": {"cell": {"a": 6.083, "c": 8.372}, "sites": [["Li", "4a", 0, 0.2169, 0], ["Zn", "4c", 0.2583, 0.2583, 0.625], ["Nb", "4b", 0.5, 0.2128, 0], ["O", "8d", 0.0169, 0.2618, 0.252], ["O", "8d", 0.265, 0.4813, 0.0157]], "relaxed_in": "PBE+D3", "starting_structure": "a measured one from the Crystallography Open Database"}, "notes_on_the_results": {"notes": ["Electronic permittivity ε∞, with the ions held: 4.48 in the plane of a and b and 4.70 along c, with a mean of 4.55. Well below the gap and above the vibrations, the mean gives a refractive index of 2.133, and the birefringence is 0.053, with the higher index for a field along c.", "Born charges in e, as means over directions: Li +1.08 (principal values +0.81, +0.89 and +1.53), Zn +2.47 (principal values +2.20, +2.47 and +2.76), Nb +5.61 (principal values +4.81, +5.48 and +6.53), O1 −2.15 (principal values −3.66, −1.56 and −1.25), O2 −2.43 (principal values −3.55, −2.49 and −1.23).", "Static permittivity, with the ions free and the cell held: 15.2 in the plane of a and b and 21.6 along c, with a mean of 17.3. Of the 12.8 that the ions add to the mean, 1.51 comes from the vibration at 189 cm⁻¹ (kinetic energy 61% O and 35% Zn), 1.37 from that at 320 cm⁻¹ (58% O, 18% Zn, 13% Nb and 11% Li) and 1.36 from that at 224 cm⁻¹ (46% O, 25% Zn and 21% Nb). The lowest vibration that adds 0.1 or more is at 86 cm⁻¹ (62% Nb and 19% O), and adds 0.20. The polar vibrations' mean frequency, weighted by what each adds and taken over inverse squares, is 212 cm⁻¹.", "Optical vibrations at Γ, without the longitudinal shift, run from 85 to 790 cm⁻¹, and number 81. The lowest one's kinetic energy is 62% Nb, 27% Zn and 10% O, and the highest one's 95% O. With the field that a long polar wave brings, the highest frequency in any direction is 813 cm⁻¹, and that vibration's kinetic energy is 87% O."]}, "run_times": {"this_calculation": ["Our DFT code, PBE+D3 DFPT Γ-point phonons, permittivity and Born charges with their ground state (28 atoms, 36 k-points, 144-point k-mesh for the field's response in a reduced basis): 6.1 min on 16 vCPUs (Intel Xeon)."]}}